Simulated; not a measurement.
{"formula": "BiSiF7", "space_group": "P2_1", "property": "Seebeck coefficient against doping and temperature", "of": {"carriers": "electrons"}, "method": {"name": "Boltzmann equation at a constant relaxation time, on r²SCAN's bands with spin–orbit coupling", "program": "The DFT code and BoltzTraP2 26.3.1", "known_error": "In our only tests with gaps over 1 eV in r²SCAN, on three oxides and TiCoSb, whose gaps reach 2.2 eV, it fell short of all 14 measured coefficients, typically by a third."}, "notes": ["BoltzTraP2 interpolated the bands from 187 k-points that symmetry leaves distinct, and misses further points near the edges by about 1 meV.", "Each mass is that of one parabolic band with as many electrons and the same conductivity or Seebeck coefficient.", "The values without an axis are for grains of all orientations side by side. In so low a symmetry the axes are the conductivity's principal ones, which are found anew at each doping and temperature.", "While one sign of carrier conducts, the coefficient depends on how the relaxation time changes with energy, and not on its length. The second set of values has scattering in proportion to the density of states, which in doped crystals missed measurements by more, nearly always falling short, and sometimes had the wrong sign.", "Doping only moves the Fermi level in the static crystal's bands, which is crude at 10²¹ per cm³. Phonon drag and polarons are left out, and whether the crystal can be so doped or so heated isn't calculated.", "The remaining notes are on the crystal's structure and ground state.", "Without spin–orbit coupling, the gap in r²SCAN of a compound of Pb, Bi or Po can be far wider than the real one, as it is in PbTe and Bi₂Te₃.", "With spin–orbit coupling a gap in r²SCAN is usually too narrow, so it needn't be nearer the real one than the gap without."], "caution": "Some of these results are doubtful; see the notes after them.", "values": {"net_doping_per_cm3": [1e+18, 1e+19, 1e+20, 1e+21], "seebeck_coefficient_microvolt_per_K": {"300 K": [-720, -522, -325, -138], "600 K": [-780, -582, -383, -185], "900 K": [-803, -605, -406, -205]}, "seebeck_coefficient_with_scattering_by_density_of_states_microvolt_per_K": {"300 K": [-683, -485, -291, -124], "600 K": [-780, -581, -384, -196], "900 K": [-822, -623, -425, -230]}, "seebeck_coefficient_by_axis_microvolt_per_K": {"best conducting": {"300 K": [-700, -502, -304, -169], "600 K": [-809, -610, -412, -210], "900 K": [-826, -628, -429, -226]}, "second": {"300 K": [-760, -562, -364, -118], "600 K": [-756, -558, -359, -160], "900 K": [-778, -580, -381, -180]}, "third": {"300 K": [-692, -494, -297, -104], "600 K": [-746, -547, -349, -149], "900 K": [-771, -573, -374, -174]}}, "conductivity_over_relaxation_time_1e18_per_ohm_m_s": {"300 K": [0.0041, 0.041, 0.4, 3.7], "600 K": [0.0034, 0.034, 0.34, 3.2], "900 K": [0.003, 0.03, 0.3, 2.9]}, "conductivity_over_relaxation_time_by_axis_1e18_per_ohm_m_s": {"best conducting": {"300 K": [0.006, 0.06, 0.59, 4.9], "600 K": [0.0049, 0.049, 0.49, 5.0], "900 K": [0.0049, 0.049, 0.49, 4.9]}, "second": {"300 K": [0.0044, 0.044, 0.45, 4.8], "600 K": [0.0042, 0.042, 0.41, 3.7], "900 K": [0.0033, 0.033, 0.33, 2.9]}, "third": {"300 K": [0.0019, 0.019, 0.18, 1.4], "600 K": [0.0012, 0.012, 0.12, 1.0], "900 K": [0.0009, 0.009, 0.089, 0.78]}}, "fermi_level_above_the_conduction_band_bottom_eV": {"300 K": [-0.16, -0.1, -0.04, 0.04], "600 K": [-0.37, -0.25, -0.13, 0.01], "900 K": [-0.59, -0.41, -0.23, -0.03]}, "conductivity_mass_in_electron_masses": {"300 K": [6.9, 6.9, 7.0, 7.6], "600 K": [8.2, 8.2, 8.3, 8.7], "900 K": [9.3, 9.3, 9.4, 9.8]}, "seebeck_mass_in_electron_masses": {"300 K": [5.8, 5.8, 5.8, 5.5], "600 K": [4.6, 4.6, 4.6, 4.2], "900 K": [3.7, 3.7, 3.6, 3.4]}, "highest_power_factor_over_relaxation_time_1e10_W_per_m_K2_s": {"300 K": 7.3, "600 K": 11, "900 K": 12}, "doping_at_that_power_factor_per_cm3": {"300 K": 7e+20, "600 K": 1e+21, "900 K": 1e+21}, "seebeck_coefficient_at_that_power_factor_microvolt_per_K": {"300 K": -165, "600 K": -185, "900 K": -205}, "gap_of_these_bands_eV": 5.03}, "structure": {"cell": {"a": 5.915, "b": 5.185, "c": 7.864, "beta": 100.4}, "sites": [["Bi", "2a", 0.1689, 0, 0.1841], ["Si", "2a", 0.2996, 0.0233, 0.7174], ["F", "2a", 0.0681, 0.8357, 0.7176], ["F", "2a", 0.1031, 0.6301, 0.0387], ["F", "2a", 0.127, 0.2921, 0.7105], ["F", "2a", 0.2535, 0.0156, 0.5013], ["F", "2a", 0.3488, 0.0452, 0.9386], ["F", "2a", 0.4739, 0.7227, 0.2852], ["F", "2a", 0.4752, 0.7674, 0.732]], "relaxed_in": "r²SCAN", "starting_structure": "a guess, made by putting other elements into another crystal's structure, and relaxing or resizing it with learned potentials"}, "ground_state": {"method": "r²SCAN", "program": "dft", "energy_above_hull_meV_per_atom": 0, "magnetic_order": "none"}, "notes_on_the_results": {"notes": ["The electrons are so heavy that they may hop rather than move in bands, which the calculation assumes.", "The bands have a gap of 5.03 eV, against a gap of 6.17 eV without spin–orbit coupling.", "Within 0.3 eV of their bottom, the conduction bands have minima at a point near k = (0.12, 0, 0.27) (2 valleys, in one spin–orbit branch) and at the zone-boundary point k = (0, 0.5, 0.5) (one valley, 0.21 eV higher). Here k is in the reciprocal axes of the conventional cell. Valleys with a barrier of under 15 meV between them count as one. Where the coupling parts the spins, a valley that is named for a point may lie beside it.", "The highest power factor is sought among the dopings of 10¹⁷ to 10²¹ per cm³ that give the coefficient the carriers' own sign, and leave the Fermi level within 0.5 eV of the gap. At 600 and 900 K it is still rising at one of those limits."]}, "run_times": {"this_property": ["r²SCAN+SOC single point with band energies, 2 runs (18 atoms, 48 k-points): 33 s (bands at 53 k-points) and 42 s (bands at 170 k-points) on 16 vCPUs (AMD EPYC).", "BoltzTraP2, band interpolation and Boltzmann transport (18 atoms, 24 bands, 187 irreducible k-points): 7 s on 4 vCPUs (Intel Xeon).", "BoltzTraP2, band interpolation and search for valleys (18 atoms, 24 bands, 187 irreducible k-points): 2 s on 4 vCPUs (Intel Xeon).", "Together these used 21 vCPU-minutes."]}}